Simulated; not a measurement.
{"formula": "K7Au5O2", "space_group": "Immm", "property": "Mössbauer parameters", "of": {"nucleus": "197Au"}, "method": {"name": "r²SCAN", "program": "dft", "known_error": "Those of linear gold(I) were 11 to 38% too small, and those of square-planar gold(III) up to 1.9 mm/s off, most of all where the measured one is near zero."}, "notes": ["Spin–orbit coupling is left out, which can move the gradients at and beside Au. In our tests it moved some heavy elements' by next to nothing, and Bi's in Bi₂Se₃ by over half.", "The line was fitted to shifts from −1.47 to +2.45 mm/s, so one outside that range may be further off.", "The remaining notes are on the crystal's structure and ground state.", "In an intermetallic compound, boride, carbide or silicide of a transition metal, the gap in r²SCAN can be too wide as well as too narrow.", "With spin–orbit coupling a gap in r²SCAN is usually too narrow, so it needn't be nearer the real one than the gap without."], "structure": {"cell": {"a": 5.295, "b": 9.103, "c": 15.993}, "sites": [["K", "2a", 0, 0, 0], ["K", "4h", 0, 0.2164, 0.5], ["K", "8l", 0, 0.2795, 0.1635], ["Au", "2d", 0.5, 0, 0.5], ["Au", "4i", 0, 0, 0.2911], ["Au", "4j", 0.5, 0, 0.1618], ["O", "4g", 0, 0.2791, 0]], "relaxed_in": "r²SCAN", "starting_structure": "a calculated one, made by putting other elements into a structure from the Materials Project or the Crystallography Open Database and relaxing it with the learned potential PET-OMat"}, "values": {"sites": {"Au1": {"isomer_shift_mm_per_s": null, "quadrupole_splitting_mm_per_s": -6.14, "Vzz_1e21_V_per_m2": -57.8, "asymmetry": 0.02, "Vzz_axis": "along b (towards a neighbouring O)"}, "Au2": {"isomer_shift_mm_per_s": null, "quadrupole_splitting_mm_per_s": 1.13, "Vzz_1e21_V_per_m2": 10.7, "asymmetry": 0.05, "Vzz_axis": "along b"}, "Au3": {"isomer_shift_mm_per_s": null, "quadrupole_splitting_mm_per_s": 0.96, "Vzz_1e21_V_per_m2": 8.63, "asymmetry": 0.55, "Vzz_axis": "along b"}}}, "ground_state": {"method": "r²SCAN", "program": "dft", "energy_above_hull_meV_per_atom": 21, "magnetic_order": "none"}, "notes_on_the_results": {"notes": ["The parameters are for atoms at rest. Velocities are for the γ ray of 77.3 keV. The splitting has the sign of eQVzz, for the ground level's tabulated quadrupole moment Q of +547 mb (Stone, IAEA, INDC(NDS)-0833, 2021). A site's number counts its element's sites in the structure's order.", "At Au1 the isomer shift comes out as +4.70 mm/s.", "At Au2 the isomer shift comes out as +7.68 mm/s.", "At Au3 the isomer shift comes out as +7.18 mm/s.", "By Löwdin's projections in the DFT code, Au1's d orbitals hold 9.53 electrons, and dxy + dx²−y² − (dxz + dyz)/2 − dz² is +0.44, with z along the axis of Vzz; Au2's d orbitals hold 9.94 electrons, and dxy + dx²−y² − (dxz + dyz)/2 − dz² is 0.00, with z along the axis of Vzz; Au3's d orbitals hold 9.94 electrons, and dxy + dx²−y² − (dxz + dyz)/2 − dz² is 0.00, with z along the axis of Vzz. These counts move charge from anions to cations, so they compare only between sites with like neighbours, and to about 0.03 electron. A positive imbalance makes Vzz more positive, but uneven p orbitals, which aren't counted, often outweigh it.", "The isomer shift is against a source in Pt, from the density at the nucleus by a straight line that is fitted to the measured shifts of 12 sites. It misses those by nearly a fifth of their range, so the shift isn't given as a value."]}, "run_times": {"this_property": ["r²SCAN single point with electric field gradients (14 atoms, 96 k-points): 23 s on 4 vCPUs (Intel Xeon).", "r²SCAN single point (14 atoms, 96 k-points): 43 s on 4 vCPUs (Intel Xeon).", "Together these used 4.4 vCPU-minutes."]}}